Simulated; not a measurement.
{"formula": "Hf3Zr3AlBi2", "space_group": "P-62m", "property": "electric field gradients and quadrupole couplings", "method": {"name": "r²SCAN", "program": "dft", "known_error": "In our tests on 74 crystals, 83 quadrupole couplings of various elements lay typically 10% from the measured ones, and within 25% four times in five, though small ones can be far off."}, "notes": ["The gradients are for atoms at rest. Vzz is the tensor's principal value of largest size. A coupling is the size of eQVzz/h, for the isotope's tabulated quadrupole moment Q (Stone, IAEA, INDC(NDS)-0833, 2021, and for Bi arXiv:2503.19488). The gradients are calculated with harder PAW data than usual, which can change the gradients at elements other than Bi by about a tenth.", "Spin–orbit coupling is left out, which can move the gradients at and beside Hf and Bi. In our tests it moved some heavy elements' by next to nothing, and Bi's in Bi₂Se₃ by over half."], "caution": "Some of these results are doubtful; see the notes after them.", "values": {"sites": {"Hf": {"Vzz_1e21_V_per_m2": -2.41, "asymmetry": 0.26, "isotope": "177Hf", "quadrupole_coupling_size_MHz": 196, "highest_NQR_line_MHz": 41.8}, "Zr": {"Vzz_1e21_V_per_m2": -8.78, "asymmetry": 0.51, "isotope": "91Zr", "quadrupole_coupling_size_MHz": 37.3, "highest_NQR_line_MHz": 10.7}, "Al": {"Vzz_1e21_V_per_m2": -2.34, "asymmetry": 0.0, "isotope": "27Al", "quadrupole_coupling_size_MHz": 8.29, "highest_NQR_line_MHz": 2.49}, "Bi": {"Vzz_1e21_V_per_m2": 3.08, "asymmetry": 0.0, "Vzz_axis": "along c", "isotope": "209Bi", "quadrupole_coupling_size_MHz": 31.5, "highest_NQR_line_MHz": 5.25}}}, "structure": {"cell": {"a": 7.612, "c": 4.06}, "sites": [["Hf", "3f", 0.234, 0, 0], ["Zr", "3g", 0.6069, 0, 0.5], ["Al", "1b", 0, 0, 0.5], ["Bi", "2c", "1/3", "2/3", 0]], "relaxed_in": "r²SCAN", "starting_structure": "a calculated one from the Open Quantum Materials Database"}, "ground_state": {"method": "r²SCAN", "program": "dft", "energy_above_hull_meV_per_atom": 0, "magnetic_order": "none"}, "notes_on_the_results": {"notes": ["By Löwdin's projections, Bi's p orbital along the axis of Vzz holds 1.25 electrons, and the two across it 1.26 each on average. These counts move charge from anions to cations, so they compare only between sites with like neighbours, and to about 0.03 electron. In our tests an imbalance of under 0.2 electron followed the gradient poorly.", "At Hf, Zr and Al, a coarser mesh of k-points may change the gradient by up to a quarter, or by 0.04 × 10²¹ V/m² where it is small."]}, "run_times": {"this_property": ["r²SCAN single point with electric field gradients (9 atoms, 2,420 k-points, 800 eV cutoff): 57 s on 16 vCPUs (AMD EPYC).", "r²SCAN single point with electric field gradients (9 atoms, 1,296 k-points, 800 eV cutoff): 2.3 min on 4 vCPUs (AMD EPYC).", "r²SCAN single point (9 atoms, 588 k-points): 50 s on 4 vCPUs (AMD EPYC).", "Together these used 28 vCPU-minutes."]}}